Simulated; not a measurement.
{"series": "Core levels after a step on hydroxylated MgO(111), with 13.1 bridging OH per nm²: HY replaces a surface OH with Y, releasing H₂O", "what_changes": "the molecule HY", "about": "These values are gathered from the members' own records, and the series may have further members that aren't given here. A pair of members is compared in the methods that have both. The methods disagree on it if two put it in opposite orders, each by more than any stated margin, and it's otherwise too close to tell if one is within that margin. Signs are counted likewise. A percentage is null where the mean size is within the margin. Agreement between methods doesn't show that they're right.", "quantities": [{"quantity": "O 1s binding energy from the clean face's vacuum level, in eV", "methods_and_checks": ["Plane-wave PAW DFT in VASP 6.6.1, as the difference of total energies with and without a core hole, corrected on a surface for the hole's periodic images. Each functional takes the same structure, which r²SCAN+rVV10 in our DFT code relaxed, mostly from a learned potential's proposal. Each element's binding energies are tied to one measured line, so the functionals' agreement on their size shows little, and it's their changes between members that test them. The runs have a frozen core, and on our test molecules r²SCAN's 2p shifts of Al, Si, P and S were on average 6 to 7% larger than all-electron PySCF's, by up to 0.6 eV, and some metals' were off by as large a share or more. A small shift whose initial- and final-state parts nearly cancel can be off by a larger one. A member with unlike atoms of an element gives the sort that its note names. Unless the quantity names an element, that atom can be of another element from one member to the next, as the one that binds comes first. Outside metals each face has its own zero, its vacuum level, so a change of binding energy between faces includes that of their potentials, and spectra wouldn't show it as it stands. Members can differ in their site and coverage, and their own records have the known errors."], "members": [{"member": "CF₃COOH", "note": "1s of O in C2F3O2, bonded to C, and to 3 Mg of the surface; its sort is unchecked against measurements", "r²SCAN": 535.71, "HSE06": 535.59, "PBEsol": 535.69}, {"member": "MeSO₃H", "note": "1s of O in CH3O3S, bonded to S, and to 3 Mg of the surface; its sort is unchecked against measurements", "r²SCAN": 535.51, "HSE06": 535.42, "PBEsol": 535.49}], "agreement": {"margin": 0.1, "all methods": {"on_each_member's_sign": {"agree": 2, "disagree": 0}, "on_each_pair's_order": {"agree": 1, "disagree": 0}}, "HSE06 against r²SCAN": {"on_each_member's_sign": {"agree": 2, "disagree": 0}, "on_each_pair's_order": {"agree": 1, "disagree": 0}, "mean_difference": -0.105, "mean_absolute_difference_as_percent_of_the_mean_size": 0.0, "mean_absolute_difference_in_changes_between_members_as_percent_of_their_mean_size": 15.0}, "PBEsol against r²SCAN": {"on_each_member's_sign": {"agree": 2, "disagree": 0}, "on_each_pair's_order": {"agree": 1, "disagree": 0}, "mean_difference": -0.02, "mean_absolute_difference_as_percent_of_the_mean_size": 0.0, "mean_absolute_difference_in_changes_between_members_as_percent_of_their_mean_size": 0.0}}}, {"quantity": "C 1s binding energy from the clean face's vacuum level, in eV", "methods_and_checks": ["Plane-wave PAW DFT in VASP 6.6.1, as the difference of total energies with and without a core hole, corrected on a surface for the hole's periodic images. Each functional takes the same structure, which r²SCAN+rVV10 in our DFT code relaxed, mostly from a learned potential's proposal. Each element's binding energies are tied to one measured line, so the functionals' agreement on their size shows little, and it's their changes between members that test them. The runs have a frozen core, and on our test molecules r²SCAN's 2p shifts of Al, Si, P and S were on average 6 to 7% larger than all-electron PySCF's, by up to 0.6 eV, and some metals' were off by as large a share or more. A small shift whose initial- and final-state parts nearly cancel can be off by a larger one. A member with unlike atoms of an element gives the sort that its note names. Unless the quantity names an element, that atom can be of another element from one member to the next, as the one that binds comes first. Outside metals each face has its own zero, its vacuum level, so a change of binding energy between faces includes that of their potentials, and spectra wouldn't show it as it stands. Members can differ in their site and coverage, and their own records have the known errors."], "members": [{"member": "CF₃COOH", "note": "1s of C in C2F3O2, bonded to 2 O and C; its own record has a doubt; its sort is unchecked against measurements. Its energy was slow to settle, probably as electrons drifted into a level that the hole pulls down, so every functional's value may include some or all of that transfer.", "r²SCAN": 291.92, "HSE06": 292.42, "PBEsol": 291.74}, {"member": "EtSH", "note": "1s of C in C2H5S (which has no bond to the surface), bonded to 2 H, C and S; its sort is unchecked against measurements", "r²SCAN": 288.25, "HSE06": 288.24, "PBEsol": 288.27}, {"member": "MeSO₃H", "note": "1s of C in CH3O3S, bonded to 3 H and S; its sort is unchecked against measurements", "r²SCAN": 289.08, "HSE06": 289.12, "PBEsol": 289.03}, {"member": "aniline", "note": "1s of C in C6H6N, bonded to N and 2 C", "r²SCAN": 288.41, "HSE06": 288.52, "PBEsol": 288.42}], "agreement": {"margin": 0.1, "all methods": {"on_each_member's_sign": {"agree": 4, "disagree": 0}, "on_each_pair's_order": {"agree": 6, "disagree": 0}}, "HSE06 against r²SCAN": {"on_each_member's_sign": {"agree": 4, "disagree": 0}, "on_each_pair's_order": {"agree": 6, "disagree": 0}, "mean_difference": 0.16, "mean_absolute_difference_as_percent_of_the_mean_size": 0.1, "mean_absolute_difference_in_changes_between_members_as_percent_of_their_mean_size": 13.7}, "PBEsol against r²SCAN": {"on_each_member's_sign": {"agree": 4, "disagree": 0}, "on_each_pair's_order": {"agree": 6, "disagree": 0}, "mean_difference": -0.05, "mean_absolute_difference_as_percent_of_the_mean_size": 0.0, "mean_absolute_difference_in_changes_between_members_as_percent_of_their_mean_size": 5.7}}}, {"quantity": "shift from the substrate's own line, of a surface atom that the species has changed, in eV", "methods_and_checks": ["Plane-wave PAW DFT in VASP 6.6.1, as the difference of total energies with and without a core hole, corrected on a surface for the hole's periodic images. Each functional takes the same structure, which r²SCAN+rVV10 in our DFT code relaxed, mostly from a learned potential's proposal. Each element's binding energies are tied to one measured line, so the functionals' agreement on their size shows little, and it's their changes between members that test them. The runs have a frozen core, and on our test molecules r²SCAN's 2p shifts of Al, Si, P and S were on average 6 to 7% larger than all-electron PySCF's, by up to 0.6 eV, and some metals' were off by as large a share or more. A small shift whose initial- and final-state parts nearly cancel can be off by a larger one. A member with unlike atoms of an element gives the sort that its note names. Unless the quantity names an element, that atom can be of another element from one member to the next, as the one that binds comes first. Outside metals each face has its own zero, its vacuum level, so a change of binding energy between faces includes that of their potentials, and spectra wouldn't show it as it stands. Members can differ in their site and coverage, and their own records have the known errors."], "members": [{"member": "CF₃COOH", "note": "2p3/2 of surface Mg bonded to 5 O, and to O of the species; its sort is unchecked against measurements", "r²SCAN": 0.41, "HSE06": 0.43, "PBEsol": 0.4}, {"member": "EtSH", "note": "2p3/2 of surface Mg bonded to 5 O; its sort is unchecked against measurements", "r²SCAN": 0.2, "HSE06": 0.2, "PBEsol": 0.18}, {"member": "MeSO₃H", "note": "2p3/2 of surface Mg bonded to 5 O, and to O of the species; its sort is unchecked against measurements", "r²SCAN": 0.28, "HSE06": 0.3, "PBEsol": 0.28}, {"member": "aniline", "note": "2p3/2 of surface Mg bonded to 5 O, and to N of the species", "r²SCAN": 0.12, "HSE06": 0.12, "PBEsol": 0.1}], "agreement": {"margin": 0.1, "all methods": {"on_each_member's_sign": {"agree": 3, "disagree": 0, "too_close_to_tell": 1}, "on_each_pair's_order": {"agree": 4, "disagree": 0, "too_close_to_tell": 2}}, "HSE06 against r²SCAN": {"on_each_member's_sign": {"agree": 4, "disagree": 0}, "on_each_pair's_order": {"agree": 4, "disagree": 0, "too_close_to_tell": 2}, "mean_difference": 0.01, "mean_absolute_difference_as_percent_of_the_mean_size": 4.0, "mean_absolute_difference_in_changes_between_members_as_percent_of_their_mean_size": 8.4}, "PBEsol against r²SCAN": {"on_each_member's_sign": {"agree": 3, "disagree": 0, "too_close_to_tell": 1}, "on_each_pair's_order": {"agree": 4, "disagree": 0, "too_close_to_tell": 2}, "mean_difference": -0.0125, "mean_absolute_difference_as_percent_of_the_mean_size": 5.0, "mean_absolute_difference_in_changes_between_members_as_percent_of_their_mean_size": 7.4}}}, {"quantity": "S 2p3/2 binding energy from the clean face's vacuum level, in eV", "methods_and_checks": ["Plane-wave PAW DFT in VASP 6.6.1, as the difference of total energies with and without a core hole, corrected on a surface for the hole's periodic images. Each functional takes the same structure, which r²SCAN+rVV10 in our DFT code relaxed, mostly from a learned potential's proposal. Each element's binding energies are tied to one measured line, so the functionals' agreement on their size shows little, and it's their changes between members that test them. The runs have a frozen core, and on our test molecules r²SCAN's 2p shifts of Al, Si, P and S were on average 6 to 7% larger than all-electron PySCF's, by up to 0.6 eV, and some metals' were off by as large a share or more. A small shift whose initial- and final-state parts nearly cancel can be off by a larger one. A member with unlike atoms of an element gives the sort that its note names. Unless the quantity names an element, that atom can be of another element from one member to the next, as the one that binds comes first. Outside metals each face has its own zero, its vacuum level, so a change of binding energy between faces includes that of their potentials, and spectra wouldn't show it as it stands. Members can differ in their site and coverage, and their own records have the known errors."], "members": [{"member": "EtSH", "note": "2p3/2 of S in C2H5S (which has no bond to the surface), bonded to C; its sort is unchecked against measurements", "r²SCAN": 164.04, "HSE06": 164.01, "PBEsol": 164.21}, {"member": "MeSO₃H", "note": "2p3/2 of S in CH3O3S, bonded to 3 O and C; its sort is unchecked against measurements", "r²SCAN": 171.69, "HSE06": 171.84, "PBEsol": 171.34}], "agreement": {"margin": 0.1, "all methods": {"on_each_member's_sign": {"agree": 2, "disagree": 0}, "on_each_pair's_order": {"agree": 1, "disagree": 0}}, "HSE06 against r²SCAN": {"on_each_member's_sign": {"agree": 2, "disagree": 0}, "on_each_pair's_order": {"agree": 1, "disagree": 0}, "mean_difference": 0.06, "mean_absolute_difference_as_percent_of_the_mean_size": 0.1, "mean_absolute_difference_in_changes_between_members_as_percent_of_their_mean_size": 2.4}, "PBEsol against r²SCAN": {"on_each_member's_sign": {"agree": 2, "disagree": 0}, "on_each_pair's_order": {"agree": 1, "disagree": 0}, "mean_difference": -0.09, "mean_absolute_difference_as_percent_of_the_mean_size": 0.2, "mean_absolute_difference_in_changes_between_members_as_percent_of_their_mean_size": 6.8}}}]}